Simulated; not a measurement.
{"material": "amorphous SiO₂/largely crystalline HfO₂ with an oxide layer of Na", "family": "dipole layers between amorphous silica and largely crystalline hafnia", "design": {"dopant": "Na", "codopant": null, "share": 50}, "added_cations_1e14_per_cm2": {"Na": 7.26}, "method": "Learned potentials made this structure. NEP89 quenched the two films, and PET-MAD relaxed them, and then, with every mass set to 25 u, melted the middle of the stack at 5000 K, held it at 3200 K for 4.5 ps, cooled it to 1400 K in 9 ps and then to 100 K, and relaxed it. r²SCAN at 500 eV (PAW, Γ point, dipole correction) then relaxed it for up to 12 steps, towards 0.12 eV/Å. Atoms tagged 0 stayed where the potentials put them, and those tagged 2 moved as one body. The undoped stacks' and crystalline oxides' values were calculated beforehand in the DFT code, with the same PAW files. A threshold shift is the vacuum step of a blank, which is the same stack with a layer of HfO₂, less this stack's.", "check_against_measurements": "This method missed its check: for six elements, differences between mean shifts were 0.32 V off, where 0.25 was allowed and predicting no change gives 0.44. That supports a large change's direction, and not its size. The other quantities are unchecked. No measured shift was compared for Na.", "limits": "There is no silicon channel, gate metal or fixed charge, and the layer was put at the interface by hand. The potentials have no explicit long-range electrostatics. PET-MAD's energies favour large dipoles more than r²SCAN's do, so it probably exaggerates differences between layers. The slab's free faces can set its gap. The melt's height is fixed by an assumed volume for each oxide, which the added thickness mostly repeats.", "note": "This is one small glass. Its step scatters from glass to glass by 0.6 to 1.2 V, depending on the layer, so only the mean of many is a prediction. A state's shares are as the DFT code divides it among the atoms, and another division would give other shares.", "zero_of_the_shifts": "The blank only adds HfO₂ to HfO₂, which should shift nothing, yet its vacuum step lies 0.26 ± 0.05 V from that of the stack with no layer, for an unknown cause. So the zero of these shifts is unsure by about that much, and those from the blank were mostly more negative than the measured ones.", "threshold_shift_of_all_cells_V": {"mean": -1.595, "standard_error": 0.097, "cells": 127, "mean_from_the_stack_with_no_layer": -1.33}, "r2SCAN": {"vacuum_step_hafnia_less_silica_eV": -0.893, "slab_gap_eV": 3.676, "highest_filled_state_shares": {"O": 0.93, "Si": 0.01, "Hf": 0.03, "Na": 0.03}, "lowest_empty_state_shares": {"O": 0.41, "Si": 0.0, "Hf": 0.57, "Na": 0.01}, "threshold_shift_V": -0.023, "largest_force_left_eV_per_angstrom": 0.075, "dopants": {"Na": {"effective_coordination_number": 3.86, "oxygen_bond_angstrom": 2.344, "share_of_its_oxygens_on_Si": 0.59, "share_of_its_oxygens_on_Hf": 0.55}}, "Si_O_Si_bridges": 45, "oxygens_on_one_Si": 6, "O_O_bonds": 0}, "structure_from_the_learned_potentials": {"cell_angstrom": [10.5, 10.5, 29.0], "elements": "O O O O O O O O O O Si O O Si O Si O Si Si Si O O Si O Si Si O O O O O O O O O Si Si Si Si O O O O Si Si Si Si O O O O O O Si O Si Si Si O Si Si O O O Si O O O O O O O O O Hf O O Hf O O O O Hf Hf O Hf Hf O O O O O O O Hf Hf Hf O O O Hf O O O O Hf O O O O O Hf Hf O O O O Hf O O O Hf Hf O O Hf Hf O O O Hf O Hf O O Hf Hf O Hf O Hf O O O O Na O O Na Na Na Na Na Na O Na", "tags": "111111010110011001101100110001111110100000001100101011010100010101000000212212122222111121121111122112211112221212222211212122112222211111212211111111111111", "positions_angstrom": [[1.665, 4.894, 12.309], [3.314, 7.1, 12.718], [9.242, 10.112, 11.004], [1.277, 0.421, 10.38], [9.715, 4.486, 11.202], [10.382, 3.49, 13.831], [4.453, 9.65, 7.099], [9.901, 0.544, 13.385], [8.537, 1.467, 6.651], [8.859, 6.937, 11.07], [2.281, 6.265, 11.74], [7.376, 3.233, 5.338], [0.946, 4.693, 7.34], [3.403, 1.917, 13.041], [5.771, 10.47, 10.852], [6.876, 3.673, 9.261], [5.668, 2.308, 6.863], [5.775, 10.335, 12.471], [1.67, 2.032, 10.626], [7.638, 4.477, 6.379], [7.422, 4.784, 10.294], [6.954, 2.132, 9.801], [7.037, 1.801, 6.123], [3.736, 7.984, 9.158], [0.716, 0.637, 14.391], [10.354, 10.288, 9.858], [4.227, 7.091, 6.752], [0.634, 2.072, 6.931], [2.06, 8.692, 7.233], [9.354, 8.54, 13.044], [3.594, 3.2, 13.918], [3.246, 5.924, 10.425], [7.359, 10.356, 12.932], [0.612, 2.584, 11.662], [9.832, 5.974, 13.332], [10.15, 5.696, 7.363], [9.917, 7.174, 12.331], [1.544, 3.213, 7.669], [5.978, 0.838, 9.51], [6.539, 0.26, 5.746], [0.088, 8.867, 9.065], [5.784, 6.479, 8.728], [7.687, 3.846, 7.877], [4.573, 2.698, 7.989], [4.977, 7.295, 12.671], [4.565, 6.771, 9.83], [0.469, 8.68, 7.483], [9.09, 5.178, 6.238], [5.446, 7.123, 11.125], [5.279, 3.87, 8.903], [5.133, 8.915, 12.989], [10.352, 9.984, 6.707], [3.113, 2.047, 11.394], [8.936, 10.044, 12.588], [9.738, 0.863, 8.838], [0.247, 4.017, 12.385], [5.798, 6.813, 7.121], [8.906, 5.52, 10.306], [4.536, 1.378, 8.945], [9.944, 0.983, 7.237], [3.575, 8.362, 7.569], [5.726, 6.359, 13.678], [6.461, 5.6, 6.292], [2.107, 1.002, 13.57], [6.073, 9.755, 6.962], [4.785, 0.954, 13.087], [9.519, 5.755, 8.856], [6.605, 8.215, 6.81], [3.15, 3.108, 7.328], [6.627, 10.364, 8.378], [1.504, 2.949, 9.256], [10.481, 7.232, 6.966], [4.84, 1.322, 21.845], [1.332, 9.919, 17.658], [1.338, 8.043, 23.235], [1.335, 9.297, 21.651], [8.698, 7.348, 18.76], [6.587, 5.458, 22.134], [1.085, 9.571, 14.75], [1.34, 6.571, 21.847], [6.586, 4.084, 23.604], [8.334, 9.299, 21.652], [10.088, 5.46, 22.134], [4.84, 2.791, 23.236], [4.821, 5.411, 18.062], [1.382, 3.719, 19.58], [9.17, 3.15, 15.487], [10.154, 2.674, 19.327], [8.337, 6.574, 21.844], [10.088, 5.16, 19.944], [10.067, 7.428, 16.358], [1.341, 4.046, 21.655], [6.306, 8.139, 19.334], [8.204, 10.127, 17.87], [2.958, 6.38, 18.254], [1.504, 9.223, 19.492], [1.235, 8.434, 16.367], [3.09, 1.644, 23.662], [3.087, 4.085, 23.613], [2.81, 7.196, 16.378], [8.432, 3.759, 19.536], [10.083, 1.645, 23.662], [3.09, 6.895, 23.662], [6.589, 5.195, 20.071], [6.504, 2.759, 19.266], [6.778, 6.472, 18.281], [8.209, 4.98, 18.02], [6.587, 9.335, 23.61], [8.338, 1.327, 21.836], [4.838, 6.574, 21.843], [3.049, 10.475, 20.048], [10.085, 0.209, 22.135], [4.808, 3.975, 19.567], [6.586, 6.893, 23.661], [10.088, 6.895, 23.66], [4.844, 9.298, 21.649], [4.835, 4.046, 21.653], [3.087, 0.209, 22.134], [6.792, 7.126, 16.494], [10.123, 9.996, 19.951], [1.337, 1.322, 21.851], [4.82, 9.568, 19.445], [4.839, 8.043, 23.234], [7.628, 3.877, 14.645], [3.088, 9.336, 23.603], [8.338, 2.793, 23.23], [6.87, 1.102, 18.105], [5.192, 0.119, 17.783], [8.338, 4.051, 21.649], [6.592, 1.642, 23.659], [8.337, 8.044, 23.235], [10.086, 4.087, 23.606], [6.59, 0.206, 22.134], [1.495, 4.928, 17.978], [0.216, 1.539, 15.612], [10.088, 5.99, 17.855], [8.269, 9.09, 19.547], [0.983, 7.326, 11.67], [1.338, 2.795, 23.239], [3.174, 2.862, 19.267], [3.089, 5.457, 22.139], [10.083, 9.336, 23.607], [1.078, 7.416, 18.561], [10.048, 4.681, 16.31], [6.685, 0.095, 20.0], [1.732, 4.155, 15.044], [3.446, 8.127, 19.11], [8.163, 2.226, 17.086], [4.909, 7.594, 15.515], [7.461, 4.979, 12.741], [10.176, 0.977, 17.774], [5.419, 4.201, 14.716], [8.406, 6.079, 15.109], [8.234, 8.788, 16.075], [3.078, 5.297, 20.065], [2.262, 9.341, 12.503]]}, "structure_after_r2SCAN": {"cell_angstrom": [10.5, 10.5, 29.0], "elements": "O O O O O O O O O O Si O O Si O Si O Si Si Si O O Si O Si Si O O O O O O O O O Si Si Si Si O O O O Si Si Si Si O O O O O O Si O Si Si Si O Si Si O O O Si O O O O O O O O O Hf O O Hf O O O O Hf Hf O Hf Hf O O O O O O O Hf Hf Hf O O O Hf O O O O Hf O O O O O Hf Hf O O O O Hf O O O Hf Hf O O Hf Hf O O O Hf O Hf O O Hf Hf O Hf O Hf O O O O Na O O Na Na Na Na Na Na O Na", "tags": "111111010110011001101100110001111110100000001100101011010100010101000000212212122222111121121111122112211112221212222211212122112222211111212211111111111111", "positions_angstrom": [[1.745, 4.816, 12.251], [3.393, 7.021, 12.741], [9.452, 10.231, 11.107], [1.405, 0.412, 10.235], [9.803, 4.46, 11.204], [10.458, 3.478, 13.796], [4.453, 9.65, 7.099], [10.023, 0.47, 13.637], [8.537, 1.467, 6.651], [8.93, 6.89, 11.117], [2.356, 6.21, 11.738], [7.376, 3.233, 5.338], [0.946, 4.693, 7.34], [3.527, 1.858, 12.987], [5.841, 10.437, 10.839], [6.876, 3.673, 9.261], [5.668, 2.308, 6.863], [5.898, 10.299, 12.455], [1.758, 1.993, 10.584], [7.638, 4.477, 6.379], [7.469, 4.756, 10.304], [6.953, 2.13, 9.789], [7.037, 1.801, 6.123], [3.736, 7.984, 9.158], [0.956, 0.612, 14.49], [10.433, 10.311, 9.843], [4.227, 7.091, 6.752], [0.634, 2.072, 6.931], [2.06, 8.692, 7.233], [9.514, 8.549, 13.034], [3.716, 3.132, 13.881], [3.302, 5.9, 10.415], [7.485, 10.346, 12.914], [0.671, 2.472, 11.64], [9.937, 6.022, 13.401], [10.15, 5.696, 7.363], [10.022, 7.158, 12.342], [1.544, 3.213, 7.669], [5.978, 0.838, 9.51], [6.539, 0.26, 5.746], [0.088, 8.867, 9.065], [5.784, 6.479, 8.728], [7.687, 3.846, 7.877], [4.573, 2.698, 7.989], [5.051, 7.267, 12.693], [4.589, 6.785, 9.835], [0.469, 8.68, 7.483], [9.09, 5.178, 6.238], [5.475, 7.125, 11.129], [5.279, 3.87, 8.903], [5.227, 8.894, 12.986], [10.352, 9.984, 6.707], [3.199, 2.045, 11.354], [9.092, 10.069, 12.671], [9.738, 0.863, 8.838], [0.354, 3.918, 12.336], [5.798, 6.813, 7.121], [8.951, 5.482, 10.325], [4.536, 1.378, 8.945], [9.944, 0.983, 7.237], [3.575, 8.362, 7.569], [5.829, 6.345, 13.694], [6.461, 5.6, 6.292], [2.248, 0.899, 13.487], [6.073, 9.755, 6.962], [4.928, 0.943, 13.055], [9.519, 5.755, 8.856], [6.605, 8.215, 6.81], [3.15, 3.108, 7.328], [6.627, 10.364, 8.378], [1.504, 2.949, 9.256], [10.481, 7.232, 6.966], [5.508, 1.291, 22.083], [1.953, 9.962, 17.88], [2.006, 8.012, 23.473], [2.003, 9.266, 21.89], [9.352, 7.337, 18.963], [7.255, 5.428, 22.372], [1.37, 9.595, 14.994], [2.008, 6.541, 22.085], [7.254, 4.053, 23.843], [9.002, 9.268, 21.89], [10.756, 5.429, 22.373], [5.508, 2.761, 23.474], [5.464, 5.432, 18.297], [2.016, 3.736, 19.792], [9.455, 3.24, 15.584], [10.762, 2.715, 19.459], [9.005, 6.544, 22.083], [10.748, 5.162, 20.182], [10.694, 7.397, 16.558], [2.009, 4.015, 21.893], [6.97, 8.107, 19.587], [8.885, 10.145, 18.132], [3.586, 6.396, 18.45], [2.155, 9.24, 19.709], [1.824, 8.466, 16.605], [3.758, 1.613, 23.9], [3.755, 4.054, 23.851], [3.444, 7.286, 16.599], [9.059, 3.804, 19.81], [10.751, 1.614, 23.9], [3.758, 6.864, 23.901], [7.257, 5.181, 20.304], [7.18, 2.764, 19.432], [7.419, 6.476, 18.482], [8.841, 4.959, 18.241], [7.255, 9.304, 23.848], [9.006, 1.296, 22.074], [5.506, 6.543, 22.081], [3.714, 10.457, 20.281], [10.753, 0.178, 22.374], [5.457, 3.984, 19.786], [7.254, 6.862, 23.9], [10.756, 6.864, 23.899], [5.512, 9.267, 21.888], [5.503, 4.016, 21.892], [3.755, 0.178, 22.373], [7.421, 7.2, 16.723], [10.783, 9.978, 20.209], [2.005, 1.291, 22.09], [5.48, 9.522, 19.699], [5.507, 8.012, 23.472], [7.888, 4.089, 14.929], [3.756, 9.305, 23.842], [9.006, 2.762, 23.469], [7.472, 1.064, 18.291], [5.83, 0.039, 18.01], [9.006, 4.02, 21.887], [7.26, 1.611, 23.897], [9.005, 8.013, 23.474], [10.754, 4.056, 23.844], [7.258, 0.176, 22.372], [2.105, 4.938, 18.176], [0.667, 1.67, 15.643], [10.709, 5.958, 18.019], [8.928, 9.078, 19.78], [1.077, 7.282, 11.672], [2.006, 2.764, 23.477], [3.817, 2.889, 19.473], [3.757, 5.426, 22.377], [10.751, 9.306, 23.845], [1.714, 7.449, 18.724], [10.551, 4.646, 16.442], [7.333, 0.074, 20.24], [1.934, 3.836, 15.119], [4.081, 8.104, 19.359], [8.53, 2.054, 16.968], [5.543, 7.474, 15.656], [7.762, 5.176, 13.002], [10.788, 1.056, 17.834], [5.624, 4.105, 14.634], [8.981, 6.172, 15.366], [8.902, 8.853, 16.308], [3.716, 5.302, 20.281], [2.399, 9.161, 12.785]]}, "run_times": ["melt and quench of 2 cells with the learned potential PET-MAD, 64 runs (156 atoms): 2,113 to 5,849 s each on 4 vCPUs (AMD EPYC, Intel Xeon).", "r²SCAN relaxation, 127 runs (156 atoms): 108 to 734 s each on 16 vCPUs (AMD EPYC, Intel Xeon).", "HSE06 single point, 4 runs (156 atoms): 373 to 751 s each on 16 vCPUs (AMD EPYC, Intel Xeon)."]}